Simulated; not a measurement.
{"formula": "Mg2MnN2", "space_group": "C2/m", "property": "magnetocrystalline anisotropy and orbital moments", "method": {"name": "r²SCAN with spin–orbit coupling, in the projected form, by second variation", "program": "dft", "known_error": "Our tests hardly cover such a crystal, and so don't give its error. r²SCAN has no unique form for spins that can tilt. On 60 random magnets with small cells, in the DFT code but with older PAW data and coarser k-meshes, the spin–orbit part in its multicollinear form, which we trust less, differed from the projected form's by a median of 21%, and had the other sign for 6. In the projected form, second variation came within 10% of self-consistent runs for 56 of the 58 of those that had both."}, "notes": ["The anisotropy is for 0 K, and includes the dipolar energy. We haven't tested the orbital moments against measurements.", "An element's sites are numbered as they come in the structure.", "The remaining notes are on the crystal's structure and ground state.", "r²SCAN can choose the wrong magnetic order, or give one to a crystal that really has none."], "caution": "Some of these results are doubtful; see the notes after them.", "structure": {"cell": {"a": 9.769, "b": 4.241, "c": 6.203, "beta": 112.93}, "sites": [["Mg", "4i", 0.0114, 0, 0.2287], ["Mg", "4i", 0.3319, 0, 0.9286], ["Mn", "4i", 0.3487, 0, 0.4002], ["N", "4i", 0.1791, 0, 0.1064], ["N", "4i", 0.4972, 0, 0.7206]], "relaxed_in": "r²SCAN", "starting_structure": "a calculated one from the Materials Project"}, "values": {"anisotropy_constant_MJ_per_m3": 0.72, "anisotropy_energy_meV_per_magnetic_atom": 0.27, "easy_axis": "b", "hard_axis": "[0.60 0 1]", "direction_is_clear_of_the_known_error": null, "orbital_moments_μB": {"spins along b": {"Mn": -0.01, "N1": 0.002}, "spins along [3 0 −4]": {"Mn": 0.004, "N1": 0.002}}}, "ground_state": {"method": "r²SCAN", "program": "dft", "energy_above_hull_meV_per_atom": 64, "magnetic_order": "antiferromagnetic"}, "notes_on_the_results": {"notes": ["In the calculated order, spins are opposed in all of the Mn–Mn pairs at 2.72 Å and in all at 3.41 Å. The real crystal's pattern can be another.", "These values may be far off, even in sign, since it is an insulator whose Mn has 4 of one spin's d orbitals, and none of the other's, over 80% full.", "Spin–orbit coupling is added to the collinear state by second variation. In r²SCAN the spin moments within atomic spheres are Mn ±2.94 μB. Without spin–orbit coupling, and on a rough k-mesh, the gap is about 0.4 eV.", "The easiest direction comes out as b. Spins along [3 0 −4] cost 0.266 meV per magnetic atom more, and along [0.60 0 1], the hardest, 0.367. The barrier between the first two is K = 0.72 MJ/m³, to within about 0.01 from the k-points and their smearing. In our tests on insulators semilocal functionals have missed by as much as this K, so which direction is easiest is in some doubt.", "In meV per magnetic atom, the energy along [3 0 −4] less that along b is made of +0.250 from spin–orbit coupling in second variation and +0.016 from the dipolar fields between the atoms (without a sample's shape). Half the change in each element's spin–orbit energy is Mg −0.001, Mn +0.252, N +0.000. That splits what two elements cause together equally between them, and would add up to the first part if second order were exact.", "Orbital moments are means over a site's atoms, projected on orthogonalised (Löwdin) atomic orbitals, in second variation, and positive where parallel to the atom's spin.", "The dipolar part is summed over the spin density of the run without spin–orbit coupling. It leaves out each atom's field on itself, taking an atom to be all the points that lie nearest to it. With touching spheres as the atoms, it would be +0.023 meV per magnetic atom, in place of +0.016.", "In its projected form, r²SCAN sees the spin density only along the direction that is being tested, so a tilt of the spins away from that direction has no exchange field.", "The finest k-mesh has 1,080 points, with a smearing of 0.05 eV. The directions are compared by their free energies at that smearing. The PAW data and the cutoff, of 561 eV, are the defaults of the DFT code.", "The remaining notes are on the crystal's structure and ground state.", "Without a U, the gap in r²SCAN of a compound with moments on an open d shell can be several times too narrow."]}, "run_times": {"this_property": ["r²SCAN single point (10 atoms, 135 k-points, spin-polarised): 51 s on 4 vCPUs (Intel Xeon).", "NumPy and SciPy, dipolar sum over the spin density: 12 s on 4 vCPUs (Intel Xeon).", "r²SCAN single point with force-theorem magnetic anisotropy, continued from the converged state (10 atoms, 135 k-points, 1,080-point k-mesh for the non-self-consistent bands, spin-polarised): 7.3 min on 4 vCPUs (Intel Xeon).", "Together these used 33 vCPU-minutes."]}}